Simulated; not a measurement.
{"formula": "C12H8AgN3O3S", "space_group": "P-1", "property": "band gap", "method": {"name": "HSE06, without phonons or spin–orbit coupling, but for the values that name the coupling", "program": "dft", "known_error": "In our tests on 80 compounds of Cu or Ag, HSE06 missed the measured gap by 0.35 eV on average, and was usually too narrow."}, "notes": ["HSE06's band edges were sought on its k-mesh, at points where the ground state's bands lie at or near their edges, and where its own levels pointed to a narrower gap. So a place that symmetry doesn't fix is usually taken from those bands, and is only rough.", "Coordinates of k are in the reciprocal axes of the conventional cell."], "values": {"band_gap_eV": 3.17, "gap_type": "indirect", "valence_top_at": "zone-boundary point k = (0.5, −0.5, 0)", "conduction_bottom_at": "zone-boundary point k = (0, 0.5, 0)", "least_direct_gap_eV": 3.3, "least_direct_gap_at": "near k = (0.29, −0.58, 0.02)", "band_gap_with_spin_orbit_eV": 3.15}, "structure": {"cell": {"a": 8.37, "b": 8.78, "c": 9.362, "alpha": 102.97, "beta": 113.65, "gamma": 101.59}, "sites": [["Ag", "2i", 0.17, 0.3468, 0.3688], ["C", "2i", 0.0653, 0.8172, 0.0141], ["C", "2i", 0.1073, 0.8194, 0.1764], ["C", "2i", 0.1759, 0.3935, 0.0445], ["C", "2i", 0.181, 0.9348, 0.9884], ["C", "2i", 0.2605, 0.9387, 0.3144], ["C", "2i", 0.3198, 0.2205, 0.6667], ["C", "2i", 0.3325, 0.0538, 0.126], ["C", "2i", 0.3517, 0.5275, 0.1399], ["C", "2i", 0.3711, 0.0567, 0.2872], ["C", "2i", 0.3982, 0.6524, 0.0792], ["C", "2i", 0.4366, 0.2199, 0.8214], ["C", "2i", 0.4809, 0.5333, 0.2941], ["O", "2i", 0.1079, 0.8182, 0.5679], ["O", "2i", 0.1432, 0.6201, 0.6691], ["O", "2i", 0.2487, 0.6566, 0.4969], ["N", "2i", 0.0945, 0.3054, 0.1077], ["N", "2i", 0.1671, 0.6985, 0.5785], ["N", "2i", 0.3592, 0.3435, 0.6112], ["H", "2i", 0.1484, 0.9306, 0.8625], ["H", "2i", 0.1899, 0.1219, 0.5858], ["H", "2i", 0.2893, 0.9379, 0.4375], ["H", "2i", 0.3048, 0.6509, 0.9578], ["H", "2i", 0.4237, 0.1487, 0.111], ["H", "2i", 0.3975, 0.1179, 0.8605], ["H", "2i", 0.4569, 0.4337, 0.3417], ["H", "2i", 0.4905, 0.1524, 0.3918], ["S", "2i", 0.0588, 0.3379, 0.83]], "relaxed_in": "r²SCAN+rVV10", "starting_structure": "a measured one from the Crystallography Open Database"}, "ground_state": {"method": "r²SCAN+rVV10", "program": "dft", "energy_above_hull_meV_per_atom": 382, "band_gap_eV": 2.13, "magnetic_order": "none"}, "notes_on_the_results": {"notes": ["The gap with spin–orbit coupling is HSE06's, less the 0.02 eV that the coupling takes from the gap in r²SCAN on this structure.", "The remaining notes are on the crystal's structure and ground state.", "Its volume ends 5% smaller than in the measured structure from which it began. The calculation leaves out thermal and zero-point expansion."]}, "run_times": {"this_property": ["HSE06 single point with band energies (56 atoms, 18 k-points, bands at 7 k-points): 62 s on 32 vCPUs (AMD EPYC).", "r²SCAN single point, 2 runs (56 atoms): 10 s (18 k-points) and 29 s (80 k-points) on 16 vCPUs (AMD EPYC).", "r²SCAN single point with band energies, 3 runs (56 atoms, 18 k-points): from 13 s (bands at 15 k-points) to 27 s (bands at 97 k-points) on 16 vCPUs (AMD EPYC), summing to 66 s.", "r²SCAN+SOC single point with band energies (56 atoms, 18 k-points, with a search for the band edges over many further k-points): 34 s on 16 vCPUs (AMD EPYC).", "Together these used 70 vCPU-minutes.", "Of these, the runs added for a study of the band edges with spin–orbit coupling (methods run: r²SCAN, r²SCAN+SOC) used 37 vCPU-minutes.", "A calculation may also rest on runs that weren't added for it."]}}